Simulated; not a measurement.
{"formula": "NiTe2", "space_group": "Pa-3", "property": "band gap", "method": {"name": "HSE06, without phonons or spin–orbit coupling", "program": "dft", "known_error": "In our tests HSE06 left no gap in two magnets that are measured to have one of about 1 eV or more."}, "notes": ["The calculation keeps the crystal's symmetry, so it could miss a gap that needs orbitals or charges to order, or atoms to pair.", "The remaining notes are on the crystal's structure and ground state.", "A real form can lie above another if it is made at high pressure or temperature. DFT can also misrank two forms, as r²SCAN puts rutile above anatase, and hcp Co above bcc."], "caution": "The crystal's structure or ground state is in some doubt; see the notes after the results.", "structure": {"cell": {"a": 6.47}, "sites": [["Ni", "4a", 0, 0, 0], ["Te", "8c", 0.3726, 0.3726, 0.3726]], "relaxed_in": "r²SCAN", "starting_structure": "a calculated one from the Materials Project"}, "values": {"band_gap_eV": 0.0, "sizes_of_the_largest_moments_within_atomic_spheres_μB": {"Ni": 1.25}}, "measured": ["Measured on NiTe2 (P-3m1): band gap 0 eV (a metal, no gap)."], "ground_state": {"method": "r²SCAN", "program": "dft", "energy_above_hull_meV_per_atom": 63, "band_gap_eV": 0.0, "band_gap_with_spin_orbit_eV": 0.0, "magnetic_order": "antiferromagnetic"}, "notes_on_the_results": {"notes": ["The valence and conduction bands overlap, by at least 0.28 eV.", "The remaining notes are on the crystal's structure and ground state.", "The crystal lies 63 meV per atom above another structure of this formula, a measured one (COD 1539163) in space group P-3m1.", "Only some starts reach its moments, and DFT often gives such a metal moments that the real one lacks, so this one's may not be real.", "In its magnetic order, a distortion strains the crystal by up to 0.5%, which is averaged out in the structure that is given."]}, "run_times": {"this_property": ["HSE06 single point with band energies, 2 runs (12 atoms, 54 k-points, spin-polarised): 13 min (bands at 16 k-points) and 21 min (bands at 15 k-points) on 16 vCPUs (AMD EPYC).", "PBEsol+U single point, 6 runs (12 atoms, 3×3×3 k-mesh, spin-polarised): 9 to 14 s each on 4 vCPUs (AMD EPYC), summing to 70 s.", "PBEsol+U search for the lowest filling of the orbitals (12 atoms, 3×3×3 k-mesh, spin-polarised, light settings): 2.2 min on 4 vCPUs (AMD EPYC).", "Together these used 9.1 vCPU-hours."]}}